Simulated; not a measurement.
{"formula": "KAgB2Cl8", "space_group": "R-3", "property": "electric field gradients and quadrupole couplings", "method": {"name": "r²SCAN", "program": "dft", "known_error": "In our tests on 74 crystals, 83 quadrupole couplings of various elements lay typically 10% from the measured ones, and within 25% four times in five, though small ones can be far off."}, "notes": ["The gradients are for atoms at rest. Vzz is the tensor's principal value of largest size. A coupling is the size of eQVzz/h, for the isotope's tabulated quadrupole moment Q (Stone, IAEA, INDC(NDS)-0833, 2021). A site's number counts its element's sites in the structure's order.", "The remaining notes are on the crystal's structure and ground state.", "r²SCAN puts Cu's and Ag's filled d levels too high, so such a compound's gap is typically 1 to 2 eV too narrow, and can close."], "structure": {"cell": {"a": 6.037, "c": 26.548}, "sites": [["K", "3a", 0, 0, 0], ["Ag", "3b", 0, 0, 0.5], ["B", "6c", 0, 0, 0.2521], ["Cl", "6c", 0, 0, 0.3218], ["Cl", "18f", 0.0205, 0.302, 0.7708]], "relaxed_in": "r²SCAN", "starting_structure": "a calculated one from the Alexandria database"}, "values": {"sites": {"K": {"Vzz_1e21_V_per_m2": -0.042, "asymmetry": 0.0, "isotope": "39K", "quadrupole_coupling_size_MHz": 0.062, "highest_NQR_line_MHz": 0.031}, "Ag": {"Vzz_1e21_V_per_m2": -1.28, "asymmetry": 0.0}, "B": {"Vzz_1e21_V_per_m2": -0.11, "asymmetry": 0.0, "isotope": "11B", "quadrupole_coupling_size_MHz": 0.108, "highest_NQR_line_MHz": 0.054}, "Cl1": {"Vzz_1e21_V_per_m2": 21.9, "asymmetry": 0.0, "Vzz_axis": "along c (towards a neighbouring B)", "isotope": "35Cl", "quadrupole_coupling_size_MHz": 43.2, "highest_NQR_line_MHz": 21.6}, "Cl2": {"Vzz_1e21_V_per_m2": 21.6, "asymmetry": 0.27, "Vzz_axis": "towards a neighbouring B", "isotope": "35Cl", "quadrupole_coupling_size_MHz": 42.8, "highest_NQR_line_MHz": 21.6}}}, "ground_state": {"method": "r²SCAN", "program": "dft", "energy_above_hull_meV_per_atom": 17, "magnetic_order": "none"}, "notes_on_the_results": {"notes": ["By Löwdin's projections, Cl1's p orbital along the axis of Vzz holds 1.48 electrons, and the two across it 1.92 each on average; Cl2's p orbital along the axis of Vzz holds 1.49 electrons, and the two across it 1.91 each on average. These counts move charge from anions to cations, so they compare only between sites with like neighbours, and to about 0.03 electron. In our tests such counts followed large changes of a gradient, but not always those of about 10%."]}, "run_times": {"this_property": ["r²SCAN single point with electric field gradients (12 atoms, 196 k-points): 20 s on 4 vCPUs (Intel Xeon).", "r²SCAN single point (12 atoms, 196 k-points): 32 s on 4 vCPUs (Intel Xeon).", "Together these used 3.5 vCPU-minutes."]}}